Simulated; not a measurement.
{"formula": "C16H11BrI2Te", "space_group": "P-1", "property": "orbital make-up of the electronic states", "method": {"name": "r²SCAN+rVV10, with Löwdin's projections of the states", "program": "our DFT code", "known_error": "In our tests on 61 crystals, our DFT code and VASP agreed within 0.05 eV on a centre and 1 point on a share nine times in ten, but another choice of orbitals often changes a share by 10 to 60% of itself, and typically moves a centre by 0.1 eV, or by 0.3 for an early metal's d and 0.7 for a metal's p."}, "notes": ["Our DFT code projects the states on free atoms' orbitals, made orthogonal by Löwdin's method, and our own script averages over energy, so counts and shares are approximate.", "A shell's centre is the mean energy of the middle 80% of its filled states, over all its element's atoms, and its marks are the means around their 10% and 90% points. Its count includes its share of the bonds, so a formally empty shell has one too.", "Energies are from the valence-band top, and states are counted down to −12 eV, or −17 for C 2p, Te 5s, Te 5p, I 5p and Br 4p. A shell may have gaps between its marks, so its centre is a mean and needn't be a level. Weight in a distant band can pull a mark far out, and the centre too.", "The shares of the highest filled and the lowest empty state are means over any states that are degenerate with them. Those within 0.3 eV can differ, since a flatter band nearby can outweigh that state.", "The rest of the states lies in shells that aren't named, such as most elements' outer s, or in no orbital, as between the atoms.", "These states are calculated without spin–orbit coupling, which would split Br 4p, I 5p and Te 5p.", "The remaining notes are on the crystal's structure and ground state.", "In a crystal of molecules, the gap in r²SCAN+rVV10 was typically 35 to 45% narrower than by G₀W₀ in our tests."], "values": {"filled_shells": {"C 2p": {"electrons_per_atom": 3.1, "centre_eV": null, "lower_mark_eV": null, "upper_mark_eV": -1.3}, "H 1s": {"electrons_per_atom": 0.7, "centre_eV": -5.9, "lower_mark_eV": -9.9, "upper_mark_eV": -3.3}, "Te 5s": {"electrons_per_atom": 1.7, "centre_eV": -11.02, "lower_mark_eV": -14.5, "upper_mark_eV": -3.6}, "Te 5p": {"electrons_per_atom": 3.2, "centre_eV": -4.08, "lower_mark_eV": null, "upper_mark_eV": -1.8}, "I 5p": {"electrons_per_atom": 5.4, "centre_eV": -0.99, "lower_mark_eV": -3.1, "upper_mark_eV": -0.3}, "Br 4p": {"electrons_per_atom": 5.0, "centre_eV": -3.09, "lower_mark_eV": -6.3, "upper_mark_eV": -1.3}}, "shares_within_0.3_eV_of_the_valence_band_top_percent": {"I 5p": 44, "C 2p": 43, "Br 4p": 5, "Te 5p": 4, "Te 5s": 2, "the rest": 1}, "shares_within_0.3_eV_of_the_conduction_band_bottom_percent": {"I 5p": 39, "Te 5p": 38, "C 2p": 17, "the rest": 6}, "shares_of_the_highest_filled_state_percent": {"I 5p": 54, "C 2p": 32, "Te 5p": 6, "Te 5s": 3, "Br 4p": 3, "the rest": 1}, "shares_of_the_lowest_empty_state_percent": {"I 5p": 36, "Te 5p": 35, "C 2p": 22, "H 1s": 1, "the rest": 6}}, "structure": {"cell": {"a": 8.219, "b": 9.623, "c": 11.448, "alpha": 105.81, "beta": 90.12, "gamma": 102.99}, "sites": [["C", "2i", 0.0029, 0.4327, 0.3368], ["C", "2i", 0.0769, 0.3382, 0.3801], ["C", "2i", 0.1006, 0.561, 0.3166], ["C", "2i", 0.1429, 0.8019, 0.957], ["C", "2i", 0.1495, 0.672, 0.9818], ["C", "2i", 0.2362, 0.0709, 0.9967], ["C", "2i", 0.242, 0.9395, 0.0274], ["C", "2i", 0.2494, 0.3721, 0.4037], ["C", "2i", 0.2472, 0.6755, 0.0841], ["C", "2i", 0.2734, 0.593, 0.3389], ["C", "2i", 0.3353, 0.2052, 0.0603], ["C", "2i", 0.3401, 0.8077, 0.1578], ["C", "2i", 0.3485, 0.4997, 0.3833], ["C", "2i", 0.3501, 0.9443, 0.1286], ["C", "2i", 0.4483, 0.2119, 0.1546], ["C", "2i", 0.4548, 0.0857, 0.1862], ["H", "2i", 0.0007, 0.2387, 0.3968], ["H", "2i", 0.041, 0.6358, 0.286], ["H", "2i", 0.0628, 0.8017, 0.8815], ["H", "2i", 0.0774, 0.5664, 0.925], ["H", "2i", 0.1318, 0.5915, 0.6802], ["H", "2i", 0.1531, 0.0628, 0.92], ["H", "2i", 0.2454, 0.5723, 0.1055], ["H", "2i", 0.3067, 0.2979, 0.4371], ["H", "2i", 0.3324, 0.3057, 0.0358], ["H", "2i", 0.4833, 0.5241, 0.3996], ["H", "2i", 0.4674, 0.6831, 0.7993], ["Te", "2i", 0.4336, 0.7983, 0.3301], ["I", "2i", 0.1792, 0.9578, 0.4324], ["I", "2i", 0.3117, 0.3568, 0.7876], ["Br", "2i", 0.3747, 0.8894, 0.6913]], "relaxed_in": "r²SCAN+rVV10", "starting_structure": "a measured one from the Crystallography Open Database"}, "ground_state": {"method": "r²SCAN+rVV10", "program": "our DFT code", "energy_above_hull_meV_per_atom": 197, "magnetic_order": "none"}, "notes_on_the_results": {"notes": ["Part of C 2p lies far down, among the s bands, which pull its lower mark down to −11.8 eV, and can pull its centre too, which comes out at −5.37 eV, so neither is given as a value.", "Part of Te 5p lies far down, among the s bands, which pull its lower mark down to −9.0 eV, so that isn't given as a value."]}, "run_times": {"this_property": ["Our DFT code, r²SCAN+rVV10 single point with density of states (62 atoms, 36 k-points, 210-point k-mesh for the density of states): 4.3 min on 16 vCPUs (Intel Xeon)."]}}